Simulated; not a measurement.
{"formula": "GdAs", "space_group": "Fm-3m", "property": "relaxed structure and ground state", "method": {"name": "LDA", "program": "dft", "in_general": "The crystal is relaxed with density functional theory in a plane-wave PAW code, using LDA, the local density approximation, with spin. DFT starts from a learned potential's guess (PET-MAD or PET-OMat) where that lies near the starting structure, and from the starting structure too where the guess goes far. A few collinear magnetic orders are tried wherever a moment survives, and the relaxation keeps the starting symmetry unless such an order lowers it. All this is at 0 K, for perfectly ordered crystals, without zero-point energy, spin–orbit coupling, a Hubbard U or long-range dispersion forces.", "caveats": ["Its PAW files were made for PBE, and in tests two programs' LDA formation energies typically differed by 0.01 eV per atom, and by 0.02 in oxides."]}, "caution": "Some of these results are doubtful; see the notes after them.", "values": {"volume_Å3_per_atom": 23.7, "density_g_per_cm3": 8.13, "formation_energy_eV_per_atom": -1.574, "band_gap_eV": 0.0, "magnetic_order": "ferromagnetic", "net_spin_moment_μB_per_formula_unit": 6.97, "largest_atomic_spin_moment_μB": 6.91}, "structure": {"cell": {"a": 5.745}, "sites": [["Gd", "4a", 0, 0, 0], ["As", "4b", 0.5, 0.5, 0.5]], "relaxed_in": "LDA", "starting_structure": "a measured one from the Crystallography Open Database", "before_relaxation": {"space_group": "Fm-3m", "cell": {"a": 5.854}, "sites": [["Gd", "4a", 0, 0, 0], ["As", "4b", 0.5, 0.5, 0.5]]}}, "measured": ["Measured at an unlisted temperature: a = 5.854 Å (Wyckoff, Crystal Structures, volume 1, 1963; COD 9008637). The relaxed volume is 5.5% smaller."], "notes_on_the_results": {"notes": ["Relaxed GdAs: space group Fm-3m, 2 atoms in the primitive cell, 23.70 Å³ per atom, 8.13 g/cm³", "Neighbours: Gd has 6 As at 2.87 Å [GdAs₆ octahedron]. As has 6 Gd at 2.87 Å.", "Formation energy: −1.574 eV per atom, from hcp Gd (space group P6_3/mmc, antiferromagnetic in LDA, unlike the real metal) and grey As (space group R-3m).", "Magnetism: undecided, since the lowest states are too close to rank with confidence. One has opposed spins and no net moment, and the results here are for another, which is ferromagnetic, with a net moment of 6.97 μB per formula unit (μ₀M = 1.715 T). The moments within atomic spheres, whose radii are about 0.4 of each atom's shortest bond and so grow with it, are Gd 6.91, As −0.06 μB.", "This is the lowest state found from four collinear starts. On the structure relaxed from parallel spins, rougher runs with fewer k-points give the states these energies in meV per Gd, by the share of Gd–Gd pairs that are opposed: parallel, 0; 2/3 at 4.06 Å and none at 5.75 Å, +2.2; half at 4.06 Å and all at 5.75 Å, +2.2; 2/3 at 4.06 Å and 1/3 at 5.75 Å, +4.6. With each relaxed and with the full k-points, the best other state lies 1.9 meV per Gd higher.", "Band gap (LDA): none, so it is a metal. Its electrons could fill whole bands, but these overlap the next by at least 1.24 eV. The density of states at the Fermi level, averaged over about 0.1 eV, is 0.11 per eV per atom. Its spin polarisation is 28%, in favour of the majority spin."]}, "run_times": {"this_calculation": ["LDA single point, 6 runs (spin-polarised): from 3 s (2 atoms, 6×6×6 k-mesh) to 7 s (8 atoms, 432 k-points, light settings) on 4 vCPUs (AMD EPYC), summing to 26 s.", "LDA relaxation, 2 runs (2 atoms, spin-polarised, 4 steps): 6 s (12×12×12 k-mesh) and 7 s (16×16×16 k-mesh) on 4 vCPUs (AMD EPYC).", "LDA relaxation (4 atoms, 2,048 k-points, spin-polarised, 5 steps): 9 s on 16 vCPUs (AMD EPYC).", "LDA single point with band energies (2 atoms, 16×16×16 k-mesh, bands at 145 k-points, spin-polarised): 6 s on 4 vCPUs (AMD EPYC).", "Together these used 5.4 vCPU-minutes."]}}